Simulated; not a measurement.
{"formula": "BaSnF4", "space_group": "Amm2", "property": "effective masses", "method": {"name": "r²SCAN without spin–orbit coupling or phonons, as the bare bands' conductivity masses, averaged over each edge's carriers at 300 K", "program": "The DFT code and BoltzTraP2 26.3.1", "known_error": "In our tests against HSE06 with spin–orbit coupling, r²SCAN's mean masses were 8% off for the electrons of 12 semiconductors and 13% off for the holes of nine, which were mostly too light."}, "notes": ["A carrier's mass is the harmonic mean over directions.", "The distance to the next band is the least at one k-point, among the states within 0.1 eV of the edge.", "Coordinates of k are in the reciprocal axes of the conventional cell.", "The remaining notes are on the crystal's structure and ground state.", "The gap of a halide in r²SCAN is typically 25 to 35% too narrow, by our tests."], "caution": "The crystal's structure or ground state is in some doubt; see the notes after the results.", "values": {"electron_mass_mₑ": 0.59, "electron_masses_by_direction_mₑ": {"along a": 0.5, "along b": 0.62, "along c": 0.69}, "electron_density_of_states_mass_mₑ": 0.59, "effective_density_of_conduction_states_at_300_K_per_cm3": 1.1e+19, "conduction_bottom_at": "zone-boundary point k = (0.5, 0, 0)", "distance_to_the_next_conduction_band_eV": 2.63, "hole_mass_mₑ": 2.2, "hole_masses_by_direction_mₑ": {"along c": 1.5, "along b": 1.6, "along a": 11}, "hole_density_of_states_mass_mₑ": 2.6, "effective_density_of_valence_states_at_300_K_per_cm3": 1.1e+20, "valence_top_at": "zone-boundary point k = (0.5, 1, 0)", "distance_to_the_next_valence_band_eV": 2.79}, "structure": {"cell": {"a": 5.755, "b": 6.34, "c": 6.282}, "sites": [["Ba", "2a", 0, 0, 0], ["Sn", "2b", 0.5, 0, 0.4591], ["F", "8f", 0.2573, 0.2108, 0.2873]], "relaxed_in": "r²SCAN", "starting_structure": "a calculated one from the Alexandria database"}, "ground_state": {"method": "r²SCAN", "program": "dft", "energy_above_hull_meV_per_atom": 79, "magnetic_order": "none"}, "notes_on_the_results": {"notes": ["The remaining notes are on the crystal's structure and ground state.", "The crystal lies 79 meV per atom above another structure of this formula, one from the Materials Project in space group P4/nmm."]}, "run_times": {"this_property": ["r²SCAN single point with band energies, 5 runs (6 atoms, 72 k-points): from 9 s (bands at 152 k-points) to 19 s (bands at 320 k-points) on 4 vCPUs (AMD EPYC), summing to 74 s.", "BoltzTraP2, band interpolation and Boltzmann transport (6 atoms, 2 bands, 460 irreducible k-points): 4 s on 4 vCPUs (Intel Xeon).", "Together these used 5.2 vCPU-minutes."]}}